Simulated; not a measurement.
{"formula": "BaAuIn", "space_group": "P-62m", "property": "Mössbauer parameters", "of": {"nucleus": "197Au"}, "method": {"name": "r²SCAN", "program": "dft", "known_error": "Those of linear gold(I) were 11 to 38% too small, and those of square-planar gold(III) up to 1.9 mm/s off, most of all where the measured one is near zero."}, "notes": ["Spin–orbit coupling is left out, which can move the gradients at and beside Au and In. In our tests it moved some heavy elements' by next to nothing, and Bi's in Bi₂Se₃ by over half.", "The line was fitted to shifts from −1.47 to +2.45 mm/s, so one outside that range may be further off."], "caution": "The crystal's structure or ground state is in some doubt; see the notes after the results.", "values": {"sites": {"Au1": {"isomer_shift_mm_per_s": null, "quadrupole_splitting_mm_per_s": -1.23, "Vzz_1e21_V_per_m2": -11.6, "asymmetry": 0, "Vzz_axis": "along c"}, "Au2": {"isomer_shift_mm_per_s": null, "quadrupole_splitting_mm_per_s": 3.24, "Vzz_1e21_V_per_m2": 30.5, "asymmetry": 0, "Vzz_axis": "along c"}}}, "structure": {"cell": {"a": 8.207, "c": 4.528}, "sites": [["Ba", "3f", 0.419, 0, 0], ["Au", "1a", 0, 0, 0], ["Au", "2d", "1/3", "2/3", 0.5], ["In", "3g", 0.773, 0, 0.5]], "relaxed_in": "r²SCAN", "starting_structure": "a calculated one from the Open Quantum Materials Database"}, "ground_state": {"method": "r²SCAN", "program": "dft", "energy_above_hull_meV_per_atom": 38, "magnetic_order": "none"}, "notes_on_the_results": {"notes": ["The parameters are for atoms at rest. Velocities are for the γ ray of 77.3 keV. The splitting has the sign of eQVzz, for the ground level's tabulated quadrupole moment Q of +547 mb (Stone, IAEA, INDC(NDS)-0833, 2021). A site's number counts its element's sites in the structure's order.", "At Au1 the isomer shift comes out as +3.91 mm/s.", "At Au2 the isomer shift comes out as +6.60 mm/s.", "By Löwdin's projections in the DFT code, Au1's d orbitals hold 9.61 electrons, and dxy + dx²−y² − (dxz + dyz)/2 − dz² is +0.06, with z along the axis of Vzz; Au2's d orbitals hold 9.69 electrons, and dxy + dx²−y² − (dxz + dyz)/2 − dz² is +0.02, with z along the axis of Vzz. These counts move charge from anions to cations, so they compare only between sites with like neighbours, and to about 0.03 electron. A positive imbalance makes Vzz more positive, but uneven p orbitals, which aren't counted, often outweigh it.", "The isomer shift is against a source in Pt, from the density at the nucleus by a straight line that is fitted to the measured shifts of 12 sites. It misses those by nearly a fifth of their range, so the shift isn't given as a value.", "The remaining notes are on the crystal's structure and ground state.", "Another structure of this formula, one built by analogy with a form of SrAuIn, in space group Pnma, lies 18 meV per atom below the crystal."]}, "run_times": {"this_property": ["r²SCAN single point with electric field gradients (9 atoms, 1,800 k-points): 87 s on 4 vCPUs (Intel Xeon).", "r²SCAN single point with electric field gradients on a coarser k-mesh as a check (9 atoms, 896 k-points): 67 s on 4 vCPUs (Intel Xeon).", "r²SCAN single point (9 atoms, 396 k-points): 33 s on 4 vCPUs (AMD EPYC).", "Together these used 12 vCPU-minutes."]}}